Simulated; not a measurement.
{"material": "Pm-3m VIr₃(111) on Pmmn Cu₃Sn(100)", "family": "joints between two conductors", "design": {"substrate": "Cu3Sn", "film": "VIr3", "fit": 1}, "method": "One abrupt interface between two stoichiometric slabs in vacuum, at 0 K, with the film strained to the substrate. Indices are on the axes of each space group's standard setting. Each crystal was relaxed beforehand in r²SCAN+rVV10 in VASP. The learned potential PET-MAD ranked its faces and endings, and with D3 chose the arrangement, and but for magnetic metals and some other magnets set the film's thinning and inner displacements and each slab's far face, which DFT holds as they are. r²SCAN+rVV10 in our DFT code (PAW, 480 eV, dipole correction) relaxed up to 6 Å on each side of the interface, and the same atoms of each slab alone, for up to three pairs of endings. The values are those of the pair with the highest work of separation less the cost of its two cuts, which is the potential's less what the bare slabs gain in DFT.", "check_against_measurements": {"summary": "The works were compared with published values for 30 pairs. The 6 pairs of solid elements, whose values rest on estimated surface energies, were 0.27 J/m² off (root mean square), but the 24 of a metal on a carbide, nitride or boride, mostly measured as liquid drops and then raised by 28% (the median by which the solid metals' calculated surface energies exceed their liquids' measured surface tensions), were 1.3 J/m² too high on average, and their differences hardly beat predicting none (1.15 against 1.26 J/m²). The work functions of 41 faces, nearly all of elements, were 0.31 eV off, and 0.11 eV too low on average. Works between other compounds, and the distance, are unchecked. About a fifth of the library was added after this comparison: most of its magnets, ordered alloys and semimetals, every crystal of over 24 atoms, and those with Pr, Nd or a noble gas.", "properties": {"work of separation": {"bar": "missed, with an error in a change of 1.18 J/m², against a bar of 0.45 and 1.44 for predicting no change", "least_change_taken_as_resolved": "1.45 J/m²"}, "contact potential": {"bar": "missed, with an error in a change of 0.41 eV, against a bar of 0.30 and 0.82 for predicting no change", "least_change_taken_as_resolved": "0.45 eV"}}}, "warnings": ["Nothing tests how far the two crystals would react in time, or whether this interface could be grown. Other faces, endings or oxygen contents can give very different values."], "substrate": {"formula": "Cu3Sn", "space_group": "Pmmn", "lattice_lengths_A": [4.282, 5.459, 4.757], "face": "(100)", "cells_in_the_ending": 1, "outer_planes_before_relaxing": "Cu₃Sn, Cu₃Sn at 2.1 Å", "on_the_relaxed_bare_face": "each element's outermost atom lies at a depth of 0.0 Å for Sn and 0.3 Å for Cu", "bare_work_function_eV": 4.75}, "film": {"formula": "VIr3", "space_group": "Pm-3m", "lattice_lengths_A": [3.8, 3.8, 3.8], "face": "(111)", "cells_in_the_ending": 1, "outer_planes_before_relaxing": "VIr₃, VIr₃ at 2.2 Å", "on_the_relaxed_bare_face": "each element's outermost atom lies at a depth of 0.0 Å for Ir and 0.1 Å for V", "note": "The lattice lengths are the unstrained crystal's, and the bare levels the strained film's.", "bare_work_function_eV": 5.39}, "fit": "2 cells of VIr₃(111) on 2 of Cu₃Sn(100), with [10-1] along [010], in 51.9 Å² and 96 atoms; the film is strained by +2.2% and +1.6% in the plane and −0.6% along its normal", "values": {"work_of_separation_J_per_m2": 4.03, "shortest_distance_across_A": 2.65, "contact_potential_eV": 0.64}, "standard_errors": {}, "definitions": {"work_of_separation_J_per_m2": "The energy to part the interface into two relaxed slabs, with the film still strained.", "shortest_distance_across_A": "The shortest distance between an atom of the substrate and one of the film.", "contact_potential_eV": "The film's work function less the substrate's, on the bare faces that join."}, "search": ["the learned potential PET-MAD, with D3's dispersion, relaxed 32 placings, and has a work of separation of 4.30 J/m² for this one", "Cu₃Sn ends, before relaxing and in one cell of its face, in Cu₃Sn, Cu₃Sn at 2.1 Å", "VIr₃ ends, before relaxing and in one cell of its face, in VIr₃, VIr₃ at 2.2 Å"], "other_endings": [], "bonding": "shortest distance across 2.65 Å (Ir–Cu, the film's atom first); contacts within 1.17 times their covalent radii and 0.7 Å of both atoms' shortest: Ir–Cu 27.0 per nm² at 2.65–2.72 Å, V–Cu 7.7 per nm² at 2.70–2.71 Å, Ir–Sn 7.7 per nm² at 2.73–2.75 Å, V–Sn 3.9 per nm² at 2.85 Å", "structure": {"cell_A": [[0.0, 5.459, 0.0], [-9.513, 0.0, 0.0], [0.0, 0.0, 38.4]], "symbols": "Cu Cu Cu Sn Cu Cu Cu Sn Cu Cu Cu Sn Cu Cu Cu Sn Cu Cu Cu Sn Cu Cu Cu Sn Cu Cu Cu Sn Cu Cu Cu Sn Cu Cu Cu Sn Cu Cu Cu Sn Cu Cu Cu Sn Cu Cu Cu Sn V Ir Ir Ir V Ir Ir Ir V Ir Ir Ir V Ir Ir Ir V Ir Ir Ir V Ir Ir Ir V Ir Ir Ir V Ir Ir Ir V Ir Ir Ir V Ir Ir Ir V Ir Ir Ir V Ir Ir Ir", "substrate_atoms": 48, "positions_from_the_learned_potential_A": [[-0.94, 0.0, 7.61], [-3.13, 1.41, 7.61], [-3.13, 4.05, 7.61], [-0.77, 2.73, 7.27], [-3.89, 2.73, 9.68], [-1.6, 1.42, 9.67], [-1.6, 4.04, 9.66], [-3.98, 0.0, 9.67], [-0.96, 5.46, 11.78], [-3.12, 1.39, 11.8], [-3.12, 4.07, 11.8], [-0.75, 2.73, 11.84], [-3.8, 2.73, 13.92], [-1.63, 1.33, 13.93], [-1.63, 4.12, 13.93], [-4.0, 5.46, 13.92], [-0.98, 5.45, 16.05], [-3.12, 1.4, 16.03], [-3.1, 4.05, 16.04], [-0.74, 2.73, 16.04], [-3.89, 2.78, 18.2], [-1.61, 1.43, 18.16], [-1.66, 4.05, 18.2], [-3.98, 0.01, 18.1], [-5.69, 0.0, 7.61], [-7.88, 1.41, 7.61], [-7.89, 4.05, 7.61], [-5.52, 2.73, 7.27], [-8.65, 2.73, 9.68], [-6.36, 1.42, 9.67], [-6.36, 4.04, 9.66], [-8.73, 0.0, 9.67], [-5.71, 5.46, 11.78], [-7.87, 1.39, 11.8], [-7.87, 4.07, 11.8], [-5.51, 2.73, 11.84], [-8.55, 2.73, 13.92], [-6.39, 1.34, 13.93], [-6.39, 4.12, 13.93], [-8.76, 0.0, 13.92], [-5.73, 0.01, 16.05], [-7.86, 1.41, 16.04], [-7.87, 4.06, 16.03], [-5.5, 2.73, 16.04], [-8.64, 2.68, 18.21], [-6.42, 1.41, 18.2], [-6.37, 4.03, 18.16], [-8.74, 5.45, 18.1], [-4.77, 1.36, 31.06], [-7.13, 2.77, 31.12], [-4.82, 4.1, 31.13], [-7.13, 5.42, 31.13], [-6.34, 4.1, 29.1], [-3.97, 2.74, 29.02], [-6.36, 1.37, 29.02], [-3.97, 5.46, 29.01], [-3.18, 4.1, 26.77], [-5.55, 0.01, 26.83], [-3.18, 1.37, 26.83], [-5.55, 2.73, 26.83], [-4.75, 1.35, 24.73], [-7.14, 2.73, 24.65], [-4.76, 4.1, 24.65], [-7.14, 0.01, 24.65], [-6.33, 4.09, 22.39], [-3.97, 2.73, 22.47], [-6.34, 1.38, 22.47], [-3.97, 0.0, 22.46], [-3.14, 4.05, 20.45], [-5.58, 5.46, 20.3], [-3.15, 1.39, 20.31], [-5.55, 2.75, 20.3], [-0.02, 4.09, 31.06], [-2.37, 0.04, 31.12], [-0.06, 1.37, 31.13], [-2.37, 2.69, 31.13], [-1.59, 1.37, 29.1], [-8.73, 0.01, 29.02], [-1.6, 4.1, 29.02], [-8.73, 2.73, 29.01], [-7.94, 1.37, 26.77], [-0.79, 2.74, 26.83], [-7.94, 4.1, 26.83], [-0.8, 5.46, 26.83], [-9.51, 4.09, 24.73], [-2.38, 0.0, 24.65], [-0.0, 1.37, 24.65], [-2.39, 2.74, 24.65], [-1.57, 1.37, 22.39], [-8.73, 5.46, 22.46], [-1.58, 4.09, 22.47], [-8.73, 2.74, 22.47], [-7.9, 1.41, 20.45], [-0.79, 2.72, 20.3], [-7.91, 4.08, 20.31], [-0.82, 0.01, 20.3]], "relaxed_positions_A": [[-0.94, 0.0, 7.61], [-3.13, 1.41, 7.61], [-3.13, 4.05, 7.61], [-0.77, 2.73, 7.27], [-3.89, 2.73, 9.68], [-1.6, 1.42, 9.67], [-1.6, 4.04, 9.66], [-3.98, 0.0, 9.67], [-0.96, 5.46, 11.78], [-3.12, 1.39, 11.8], [-3.12, 4.07, 11.8], [-0.75, 2.73, 11.84], [-3.79, 2.73, 13.95], [-1.64, 1.33, 13.93], [-1.64, 4.12, 13.95], [-4.02, 5.46, 13.93], [-0.97, 5.46, 16.08], [-3.12, 1.39, 16.07], [-3.12, 4.07, 16.08], [-0.76, 2.73, 16.08], [-3.88, 2.76, 18.23], [-1.62, 1.43, 18.23], [-1.65, 4.06, 18.24], [-3.98, 0.01, 18.17], [-5.69, 0.0, 7.61], [-7.88, 1.41, 7.61], [-7.89, 4.05, 7.61], [-5.52, 2.73, 7.27], [-8.65, 2.73, 9.68], [-6.36, 1.42, 9.67], [-6.36, 4.04, 9.66], [-8.73, 0.0, 9.67], [-5.71, 5.46, 11.78], [-7.87, 1.39, 11.8], [-7.87, 4.07, 11.8], [-5.51, 2.73, 11.84], [-8.55, 2.73, 13.95], [-6.4, 1.34, 13.95], [-6.4, 4.13, 13.93], [-8.78, 0.0, 13.93], [-5.72, -0.0, 16.08], [-7.87, 1.39, 16.08], [-7.87, 4.07, 16.07], [-5.52, 2.73, 16.08], [-8.64, 2.7, 18.23], [-6.4, 1.4, 18.24], [-6.38, 4.03, 18.23], [-8.74, 5.45, 18.17], [-4.77, 1.36, 31.11], [-7.13, 2.77, 31.18], [-4.82, 4.09, 31.18], [-7.13, 5.42, 31.18], [-6.34, 4.09, 29.16], [-3.97, 2.73, 29.07], [-6.35, 1.37, 29.07], [-3.97, 5.45, 29.07], [-3.18, 4.1, 26.82], [-5.55, 0.01, 26.88], [-3.18, 1.37, 26.88], [-5.55, 2.73, 26.88], [-4.75, 1.36, 24.78], [-7.14, 2.73, 24.71], [-4.76, 4.1, 24.71], [-7.14, 0.0, 24.71], [-6.33, 4.09, 22.42], [-3.97, 2.74, 22.54], [-6.35, 1.37, 22.53], [-3.97, -0.01, 22.52], [-3.15, 4.05, 20.49], [-5.58, 5.45, 20.38], [-3.15, 1.39, 20.39], [-5.55, 2.74, 20.38], [-0.02, 4.09, 31.11], [-2.37, 0.04, 31.18], [-0.06, 1.36, 31.18], [-2.37, 2.69, 31.18], [-1.59, 1.36, 29.16], [-8.73, 0.0, 29.07], [-1.6, 4.1, 29.07], [-8.73, 2.72, 29.07], [-7.94, 1.37, 26.82], [-0.79, 2.74, 26.88], [-7.94, 4.1, 26.88], [-0.8, 5.46, 26.88], [-9.51, 4.1, 24.78], [-2.39, 0.0, 24.71], [-0.0, 1.36, 24.71], [-2.39, 2.73, 24.71], [-1.57, 1.37, 22.42], [-8.72, 5.47, 22.52], [-1.6, 4.09, 22.53], [-8.73, 2.72, 22.54], [-7.9, 1.41, 20.49], [-0.79, 2.72, 20.38], [-7.91, 4.07, 20.39], [-0.82, 0.01, 20.38]], "largest_force_eV_per_A": 0.023}, "run_times": ["structure search with the learned potential PET-MAD and D3 (96 atoms): 200 s on 16 vCPUs (AMD EPYC).", "r²SCAN+rVV10 relaxation of a slab in our DFT code, 3 runs (48 to 96 atoms): 63 to 390 s each on 16 vCPUs (AMD EPYC, Intel Xeon).", "r²SCAN+rVV10 single point of a slab in our DFT code, 3 runs (48 to 96 atoms): 60 to 379 s each on 16 vCPUs (AMD EPYC, Intel Xeon)."]}